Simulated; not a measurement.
{"formula": "Ca2Ge", "space_group": "Pnma", "property": "relaxed structure and ground state", "method": {"name": "vdW-DF3-opt2", "program": "VASP 6.6.1", "in_general": "The crystal is relaxed with density functional theory in VASP, a plane-wave PAW code, using vdW-DF3-opt2, a nonlocal van der Waals functional, with spin. DFT starts from a learned potential's guess (PET-MAD or PET-OMat) where that lies near the starting structure, and from the starting structure too where the guess goes far. A few collinear magnetic orders are tried wherever a moment survives, and the relaxation keeps the starting symmetry unless such an order lowers it. All this is at 0 K, for perfectly ordered crystals, without zero-point energy, spin–orbit coupling or a Hubbard U. VASP gives the energies, forces and stresses, and our own optimiser moves the atoms and the cell, with the stress corrected for the finite cutoff.", "caveats": ["This is the usual orthorhombic Ca₂Ge. A hexagonal structure has also been reported, whose bonds are implausible."]}, "values": {"volume_Å3_per_atom": 26.98, "density_g_per_cm3": 3.13, "formation_energy_eV_per_atom": -0.688, "band_gap_eV": 0.25, "least_direct_gap_eV": 0.25, "magnetic_order": "none"}, "structure": {"cell": {"a": 7.521, "b": 4.811, "c": 8.949}, "sites": [["Ca", "4c", 0.0191, 0.25, 0.1804], ["Ca", "4c", 0.1561, 0.25, 0.5752], ["Ge", "4c", 0.2522, 0.25, 0.8966]], "relaxed_in": "vdW-DF3-opt2", "starting_structure": "a calculated one from the Materials Project", "before_relaxation": {"space_group": "Pnma", "cell": {"a": 7.649, "b": 4.851, "c": 9.014}, "sites": [["Ca", "4c", 0.0182, 0.25, 0.1783], ["Ca", "4c", 0.1544, 0.25, 0.5762], ["Ge", "4c", 0.2535, 0.25, 0.8978]]}}, "notes_on_the_results": {"notes": ["Relaxed Ca₂Ge: space group Pnma, 12 atoms in the primitive cell, 26.98 Å³ per atom, 3.13 g/cm³", "Neighbours: Ca1 has 5 Ge (1 at 3.09, 2 at 3.23 and 2 at 3.53 Å) and 10 Ca at 3.51 to 4.04 Å. Ca2 has 4 Ge (3 at 2.97 and 1 at 3.05 Å) and 8 Ca at 3.51 to 3.68 Å. Ge has 9 Ca at 2.97 to 3.53 Å.", "Formation energy: −0.688 eV per atom, from fcc Ca (space group Fm-3m) and Ge (space group Fd-3m).", "Magnetism: no moments survive from a start with parallel spins.", "Band gap (vdW-DF3-opt2): 0.25 eV, direct, at Γ."]}, "run_times": {"this_calculation": ["VASP, vdW-DF3-opt2 single point, 2 runs (12 atoms): 71 s (16 k-points, spin-polarised, light settings) and 2.7 min (72 k-points) on 16 vCPUs (AMD EPYC).", "The learned potential PET-OMat, finite-difference Hessian to precondition DFT's relaxation (12 atoms): 8 s on 4 vCPUs (Intel Xeon).", "VASP, vdW-DF3-opt2 relaxation (12 atoms, 45 k-points, 3 steps): 3.2 min on 16 vCPUs (Intel Xeon).", "VASP, vdW-DF3-opt2 single point with band energies (12 atoms, 72 k-points, bands at 109 k-points): 5.7 min on 16 vCPUs (Intel Xeon).", "Together these used 3.4 vCPU-hours."]}}